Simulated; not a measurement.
{"formula": "CaSbF6", "space_group": "R-3", "property": "Bader charges", "method": {"name": "r²SCAN, with Bader's analysis of the density", "program": "our DFT code", "known_error": "In our tests on over 100 crystals, our DFT code's and VASP's mean charges of an element differed by 0.01 e in the median, and by about 0.3 e at most, in perchlorates, where our DFT code's match a calculation with all the electrons."}, "notes": ["A Bader charge is not an oxidation state: in a salt it's usually smaller, and in an alloy it also counts how the atoms share the space.", "Our own script averages the atoms' charges, and gives any maximum of the density on a bond between two like atoms of a non-metal or metalloid to those atoms.", "The values leave out spin–orbit coupling.", "The remaining notes are on the crystal's structure and ground state.", "r²SCAN can choose the wrong magnetic order, or give one to a crystal that really has none."], "caution": "The crystal's structure or ground state is in some doubt; see the notes after the results.", "values": {"mean_charges_e": {"Ca": 1.72, "Sb": 2.83, "F": -0.76}, "mean_basin_volumes_Å3": {"Ca": 12.1, "Sb": 11.5, "F": 18.0}}, "structure": {"cell": {"a": 5.684, "c": 15.035}, "sites": [["Ca", "3a", 0, 0, 0], ["Sb", "3b", 0, 0, 0.5], ["F", "18f", 0.0186, 0.4059, 0.2453]], "relaxed_in": "r²SCAN", "starting_structure": "a calculated one from the Materials Project"}, "ground_state": {"method": "r²SCAN", "program": "our DFT code", "energy_above_hull_meV_per_atom": 155, "magnetic_order": "antiferromagnetic"}, "notes_on_the_results": {"notes": ["The basins leave out 6% of the cell, where the density is under 0.001 electrons per bohr³.", "The remaining notes are on the crystal's structure and ground state.", "Where a spin is spread over several atoms, as here, the gap in r²SCAN was typically about half of HSE06's in our tests.", "By the formula's charges, its Sb has a partly filled s shell, so in the real crystal those ions may split into two valences, and have no moments. In our tests the lowest forms of BaBiO₃, SrBiO₃ and BiO₂ had two Bi sites and no moments."]}, "run_times": {"this_property": ["Our DFT code, r²SCAN single point with Bader charges (16 atoms, 200 k-points, spin-polarised): 60 s on 16 vCPUs (AMD EPYC)."]}}